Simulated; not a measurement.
{"material": "amorphous SiO₂/largely crystalline HfO₂ with an oxide layer of 50% Hg and 50% Mo", "family": "dipole layers between amorphous silica and largely crystalline hafnia", "design": {"dopant": "Mo", "codopant": "Hg", "share": 50}, "added_cations_1e14_per_cm2": {"Hg": 3.63, "Mo": 3.63}, "method": "Learned potentials made this structure. NEP89 quenched the two films, and PET-MAD relaxed them, and then, with every mass set to 25 u, melted the middle of the stack at 5000 K, held it at 3200 K for 4.5 ps, cooled it to 1400 K in 9 ps and then to 100 K, and relaxed it. r²SCAN at 500 eV (PAW, Γ point, dipole correction) then relaxed it for up to 12 steps, towards 0.12 eV/Å. Atoms tagged 0 stayed where the potentials put them, and those tagged 2 moved as one body. The undoped stacks' and crystalline oxides' values were calculated beforehand in the DFT code, with the same PAW files. A threshold shift is the vacuum step of a blank, which is the same stack with a layer of HfO₂, less this stack's.", "check_against_measurements": "This method missed its check: for six elements, differences between mean shifts were 0.32 V off, where 0.25 was allowed and predicting no change gives 0.44. That supports a large change's direction, and not its size. The other quantities are unchecked. No measured shift was compared for Hg. No measured shift was compared for Mo.", "limits": "There is no silicon channel, gate metal or fixed charge, and the layer was put at the interface by hand. The potentials have no explicit long-range electrostatics. PET-MAD's energies favour large dipoles more than r²SCAN's do, so it probably exaggerates differences between layers. The slab's free faces can set its gap. The melt's height is fixed by an assumed volume for each oxide, which the added thickness mostly repeats.", "note": "This is one small glass. Its step scatters from glass to glass by 0.6 to 1.2 V, depending on the layer, so only the mean of many is a prediction. A state's shares are as the DFT code divides it among the atoms, and another division would give other shares.", "zero_of_the_shifts": "The blank only adds HfO₂ to HfO₂, which should shift nothing, yet its vacuum step lies 0.26 ± 0.05 V from that of the stack with no layer, for an unknown cause. So the zero of these shifts is unsure by about that much, and those from the blank were mostly more negative than the measured ones.", "threshold_shift_of_all_cells_V": {"mean": -0.669, "standard_error": 0.073, "cells": 98, "mean_from_the_stack_with_no_layer": -0.416}, "r2SCAN": {"vacuum_step_hafnia_less_silica_eV": -1.029, "slab_gap_eV": 1.439, "highest_filled_state_shares": {"Si": 0.0, "O": 0.95, "Hf": 0.05, "Mo": 0.0, "Hg": 0.0}, "lowest_empty_state_shares": {"Si": 0.0, "O": 0.46, "Hf": 0.03, "Mo": 0.07, "Hg": 0.44}, "threshold_shift_V": -0.343, "largest_force_left_eV_per_angstrom": 0.46, "dopants": {"Hg": {"effective_coordination_number": 2.76, "oxygen_bond_angstrom": 2.104, "share_of_its_oxygens_on_Si": 0.09, "share_of_its_oxygens_on_Hf": 0.55}, "Mo": {"effective_coordination_number": 4.07, "oxygen_bond_angstrom": 1.79, "share_of_its_oxygens_on_Si": 0.0, "share_of_its_oxygens_on_Hf": 0.53}}, "Si_O_Si_bridges": 47, "oxygens_on_one_Si": 2, "O_O_bonds": 0}, "structure_from_the_learned_potentials": {"cell_angstrom": [10.5, 10.5, 30.0], "elements": "Si Si Si O Si O Si O O O O Si Si Si Si O O Si O Si Si O O Si O Si O O Si O O Si O Si O Si Si O Si Si Si O O O O O O O O Si O O O O Si O O O O O O O O O O O O O O O O O O Hf Hf O O O O O O O O O Hf O O O O O O O O Hf O O O Hf O Hf O O Hf O Hf Hf Hf O O O Hf O O Hf Hf O O Hf O O Hf Hf O O O Hf Hf O O Hf Hf O Hf O O O O Hf Hf O O Hf O O Mo Hg O O O Mo Hg O O O O O O O O O O Mo Hg O O O Hg Mo", "tags": "101111000111011101011101101001101000010001110000010101001001000001010111211112112111222122212111221211221122222222112222112121111211212112121221111111111111111111111111", "positions_angstrom": [[2.869, 6.337, 11.562], [4.583, 10.281, 6.209], [5.604, 6.146, 11.088], [0.379, 0.756, 11.05], [9.2, 9.234, 13.474], [8.305, 4.007, 10.167], [7.96, 3.932, 8.595], [3.571, 0.845, 5.451], [2.392, 4.998, 7.713], [2.107, 2.204, 12.158], [5.844, 6.97, 9.723], [8.443, 6.547, 12.021], [2.43, 1.911, 5.968], [1.979, 0.835, 11.256], [4.49, 3.289, 10.352], [2.859, 0.857, 9.912], [4.439, 0.126, 7.812], [1.886, 3.639, 11.394], [9.932, 1.533, 7.467], [9.348, 3.858, 11.393], [9.308, 0.941, 11.384], [4.383, 6.659, 12.009], [4.771, 2.489, 8.99], [1.156, 8.786, 11.841], [5.311, 4.635, 10.591], [3.667, 1.329, 8.614], [2.977, 6.422, 9.928], [2.744, 3.464, 5.54], [8.448, 7.494, 6.766], [8.672, 7.738, 13.07], [3.775, 6.808, 15.514], [3.612, 7.319, 6.496], [2.396, 4.918, 12.236], [7.721, 10.218, 6.028], [0.664, 5.128, 5.847], [2.115, 6.365, 8.545], [6.062, 6.389, 8.235], [9.058, 2.407, 12.058], [2.249, 4.91, 6.088], [8.604, 1.15, 8.321], [9.87, 1.815, 5.864], [2.901, 3.619, 10.15], [0.347, 8.622, 10.4], [8.882, 6.961, 10.503], [9.361, 3.34, 5.526], [0.924, 1.578, 5.399], [7.606, 2.42, 8.136], [9.434, 7.773, 8.044], [8.337, 8.736, 5.726], [10.051, 7.477, 9.517], [4.711, 6.505, 7.374], [4.814, 2.28, 11.553], [7.852, 10.403, 7.64], [8.669, 10.329, 12.361], [9.651, 4.77, 6.27], [9.295, 4.494, 7.842], [0.618, 6.329, 9.144], [6.132, 10.405, 5.682], [3.072, 6.178, 5.44], [9.209, 5.143, 12.365], [4.128, 8.732, 5.91], [7.008, 7.414, 7.46], [8.808, 6.131, 5.936], [6.715, 4.896, 8.224], [2.352, 7.602, 7.506], [0.292, 9.184, 13.135], [8.712, 0.802, 5.284], [1.819, 7.368, 12.159], [2.51, 1.845, 7.595], [8.69, 0.852, 9.892], [6.889, 6.183, 12.012], [0.382, 3.81, 10.867], [8.652, 1.636, 24.642], [3.373, 7.016, 20.58], [8.501, 10.265, 20.496], [4.468, 7.043, 18.954], [5.242, 0.368, 15.083], [8.621, 3.387, 22.688], [9.556, 3.359, 18.971], [5.262, 3.295, 15.311], [0.967, 8.622, 24.716], [4.625, 8.628, 21.054], [6.797, 3.464, 19.116], [4.671, 1.54, 21.008], [4.776, 5.125, 23.172], [8.655, 8.629, 24.652], [8.619, 10.376, 22.696], [0.359, 8.635, 17.405], [5.896, 3.378, 22.876], [3.406, 1.629, 24.654], [8.624, 6.887, 22.687], [6.736, 1.393, 17.407], [0.651, 6.881, 22.887], [5.553, 1.848, 19.14], [7.256, 5.077, 20.889], [9.794, 5.041, 21.059], [3.407, 8.62, 24.642], [7.365, 6.878, 24.268], [1.643, 3.589, 19.175], [10.032, 5.133, 23.174], [9.101, 4.636, 15.259], [7.773, 9.55, 18.501], [7.36, 3.382, 24.268], [3.372, 6.858, 22.694], [8.269, 6.839, 20.635], [3.467, 10.443, 20.581], [10.032, 8.628, 23.185], [3.366, 10.382, 22.698], [3.367, 3.369, 22.688], [3.405, 5.116, 24.648], [10.032, 1.63, 23.18], [0.965, 1.631, 24.711], [0.962, 5.131, 24.706], [7.363, 10.38, 24.276], [5.96, 8.56, 19.068], [8.961, 9.632, 15.0], [0.644, 3.38, 22.89], [2.116, 10.376, 24.286], [6.216, 8.626, 24.7], [0.645, 10.378, 22.902], [8.267, 3.257, 20.552], [5.725, 5.189, 19.354], [6.211, 5.129, 24.698], [10.123, 10.233, 19.201], [8.652, 5.137, 24.639], [0.255, 5.059, 19.295], [9.156, 9.61, 17.031], [6.456, 6.552, 14.813], [7.288, 1.368, 20.326], [2.115, 6.872, 24.279], [0.517, 8.308, 19.404], [6.977, 6.779, 19.085], [4.775, 1.63, 23.178], [2.2, 8.816, 20.322], [6.213, 1.635, 24.701], [9.784, 1.644, 20.96], [9.816, 8.543, 21.07], [4.783, 8.624, 23.176], [0.363, 1.656, 18.977], [5.891, 10.379, 22.892], [2.071, 0.998, 19.726], [2.116, 3.376, 24.277], [5.897, 6.875, 22.878], [4.54, 5.388, 21.014], [9.855, 6.139, 15.935], [2.073, 8.313, 15.672], [5.679, 5.339, 17.242], [2.878, 4.34, 16.637], [7.25, 8.669, 20.79], [5.422, 6.747, 16.148], [4.978, 2.969, 13.382], [2.355, 9.891, 11.864], [4.837, 10.31, 19.038], [8.71, 7.341, 16.481], [0.315, 5.45, 17.261], [7.567, 1.807, 14.785], [1.64, 6.455, 19.716], [5.789, 8.336, 16.992], [1.571, 1.96, 17.247], [0.497, 6.877, 14.837], [9.671, 1.086, 17.182], [2.887, 3.127, 17.793], [3.371, 10.312, 16.645], [4.302, 3.552, 19.011], [4.193, 1.754, 17.365], [9.626, 6.81, 19.152], [9.372, 2.779, 16.106], [6.13, 1.698, 15.749]]}, "structure_after_r2SCAN": {"cell_angstrom": [10.5, 10.5, 30.0], "elements": "Si Si Si O Si O Si O O O O Si Si Si Si O O Si O Si Si O O Si O Si O O Si O O Si O Si O Si Si O Si Si Si O O O O O O O O Si O O O O Si O O O O O O O O O O O O O O O O O O Hf Hf O O O O O O O O O Hf O O O O O O O O Hf O O O Hf O Hf O O Hf O Hf Hf Hf O O O Hf O O Hf Hf O O Hf O O Hf Hf O O O Hf Hf O O Hf Hf O Hf O O O O Hf Hf O O Hf O O Mo Hg O O O Mo Hg O O O O O O O O O O Mo Hg O O O Hg Mo", "tags": "101111000111011101011101101001101000010001110000010101001001000001010111211112112111222122212111221211221122222222112222112121111211212112121221111111111111111111111111", "positions_angstrom": [[2.862, 6.284, 11.569], [4.583, 10.281, 6.209], [5.585, 6.122, 11.094], [0.377, 0.715, 11.083], [9.23, 9.116, 13.464], [8.324, 3.963, 10.166], [7.96, 3.932, 8.595], [3.571, 0.845, 5.451], [2.392, 4.998, 7.713], [2.148, 2.132, 12.178], [5.823, 6.943, 9.729], [8.434, 6.468, 11.978], [2.43, 1.911, 5.968], [1.98, 0.779, 11.249], [4.516, 3.252, 10.371], [2.851, 0.827, 9.904], [4.439, 0.126, 7.812], [1.906, 3.581, 11.438], [9.932, 1.533, 7.467], [9.34, 3.783, 11.404], [9.301, 0.88, 11.391], [4.368, 6.647, 12.015], [4.771, 2.489, 8.99], [1.154, 8.723, 11.85], [5.317, 4.6, 10.64], [3.667, 1.329, 8.614], [2.967, 6.382, 9.937], [2.744, 3.464, 5.54], [8.448, 7.494, 6.766], [8.706, 7.647, 13.023], [3.746, 6.154, 15.328], [3.612, 7.319, 6.496], [2.422, 4.865, 12.268], [7.721, 10.218, 6.028], [0.664, 5.128, 5.847], [2.115, 6.365, 8.545], [6.062, 6.389, 8.235], [9.023, 2.338, 12.077], [2.249, 4.91, 6.088], [8.604, 1.15, 8.321], [9.87, 1.815, 5.864], [2.922, 3.567, 10.197], [0.304, 8.581, 10.432], [8.876, 6.86, 10.465], [9.361, 3.34, 5.526], [0.924, 1.578, 5.399], [7.606, 2.42, 8.136], [9.434, 7.773, 8.044], [8.337, 8.736, 5.726], [10.039, 7.441, 9.51], [4.711, 6.505, 7.374], [4.93, 2.177, 11.49], [7.852, 10.403, 7.64], [8.703, 10.262, 12.402], [9.651, 4.77, 6.27], [9.295, 4.494, 7.842], [0.618, 6.313, 9.135], [6.132, 10.405, 5.682], [3.072, 6.178, 5.44], [9.155, 5.06, 12.385], [4.128, 8.732, 5.91], [7.008, 7.414, 7.46], [8.808, 6.131, 5.936], [6.715, 4.896, 8.224], [2.352, 7.602, 7.506], [0.323, 9.103, 13.177], [8.712, 0.802, 5.284], [1.789, 7.293, 12.164], [2.51, 1.845, 7.595], [8.699, 0.817, 9.893], [6.871, 6.187, 12.011], [0.392, 3.743, 10.934], [8.758, 0.907, 24.553], [3.456, 6.246, 20.5], [8.571, 9.554, 20.417], [4.542, 6.328, 18.851], [4.454, -0.624, 15.474], [8.728, 2.658, 22.599], [9.619, 2.672, 18.866], [4.941, 2.413, 15.392], [1.073, 7.893, 24.627], [4.72, 7.894, 20.925], [6.873, 2.733, 19.016], [4.669, 0.775, 20.886], [4.882, 4.395, 23.083], [8.761, 7.899, 24.563], [8.725, 9.646, 22.607], [0.774, 8.069, 17.282], [6.002, 2.649, 22.787], [3.512, 0.9, 24.565], [8.731, 6.157, 22.598], [6.606, 0.615, 17.291], [0.758, 6.152, 22.798], [5.588, 1.165, 19.1], [7.379, 4.359, 20.771], [9.909, 4.373, 20.93], [3.513, 7.89, 24.553], [7.472, 6.148, 24.179], [1.658, 2.784, 19.316], [10.138, 4.403, 23.084], [8.636, 3.872, 15.279], [7.779, 8.886, 18.384], [7.466, 2.653, 24.179], [3.479, 6.129, 22.605], [8.386, 6.137, 20.555], [3.525, 9.64, 20.521], [10.138, 7.898, 23.096], [3.472, 9.652, 22.608], [3.473, 2.64, 22.599], [3.511, 4.386, 24.559], [10.138, 0.901, 23.091], [1.071, 0.901, 24.622], [1.068, 4.401, 24.617], [7.469, 9.65, 24.187], [6.038, 7.838, 19.029], [8.979, 9.324, 15.036], [0.75, 2.651, 22.801], [2.223, 9.647, 24.197], [6.322, 7.896, 24.611], [0.751, 9.648, 22.813], [8.355, 2.534, 20.463], [5.854, 4.491, 19.286], [6.317, 4.4, 24.608], [10.14, 9.432, 18.992], [8.758, 4.407, 24.55], [0.308, 4.376, 19.158], [9.208, 8.912, 16.992], [6.489, 5.854, 14.739], [7.35, 0.654, 20.262], [2.221, 6.143, 24.19], [0.66, 7.627, 19.402], [7.094, 6.082, 18.994], [4.881, 0.9, 23.089], [2.231, 7.996, 20.52], [6.319, 0.906, 24.612], [9.894, 0.879, 20.79], [9.911, 7.863, 20.98], [4.889, 7.894, 23.086], [0.381, 0.927, 18.834], [5.997, 9.65, 22.803], [2.125, -0.044, 19.338], [2.222, 2.647, 24.188], [6.004, 6.145, 22.788], [4.671, 4.679, 20.925], [9.623, 5.336, 15.787], [2.168, 6.955, 16.232], [5.763, 4.663, 17.125], [2.829, 3.944, 16.916], [7.337, 7.958, 20.704], [5.457, 6.054, 16.062], [4.945, 2.495, 13.403], [2.353, 9.825, 11.839], [4.827, 9.532, 18.905], [8.846, 6.839, 16.383], [0.117, 4.667, 17.103], [6.861, 0.641, 14.588], [1.779, 5.74, 19.451], [5.879, 7.573, 16.895], [1.621, 1.416, 17.158], [0.298, 5.828, 14.649], [9.623, 0.445, 17.166], [2.893, 2.581, 17.904], [2.954, 9.742, 17.171], [4.364, 2.943, 19.02], [4.143, 1.146, 17.501], [9.76, 6.19, 19.051], [8.98, 2.03, 16.093], [5.626, 0.722, 15.78]]}, "run_times": ["melt and quench of 2 cells with the learned potential PET-MAD, 64 runs (168 atoms): 3,523 to 6,731 s each on 4 vCPUs (AMD EPYC, Intel Xeon).", "r²SCAN relaxation, 121 runs (168 atoms): 166 to 1,417 s each on 16 vCPUs (AMD EPYC, Intel Xeon).", "HSE06 single point, 3 runs (168 atoms): 482 to 1,076 s each on 16 vCPUs (AMD EPYC, Intel Xeon)."]}